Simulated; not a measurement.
{"reaction": "Hf(NMe2)3(OAc) → Hf(NMe2)3 + OAc", "what": "Loss of OAc from (acetato)tris(dimethylamido)hafnium as a radical, in the gas", "ligands": {"NMe2": "dimethylamido", "OAc": "acetato"}, "about": "Each species is calculated as one uncharged molecule in vacuum, in its lowest form found, whatever its form in a real solid, liquid or vapour. Molecules are chosen to fill series, and some have never been made.", "series": ["Loss of OAc from M(NMe2)3(OAc) as a radical, in the gas", "Loss of X from Hf(NMe2)3X as a radical, in the gas"], "method": {"program": "The DFT code, in Gaussian basis sets, with all electrons and scalar relativity (X2C).", "structures": "Shapes, conformers and spins were searched with the learned potential OrbMol-v2. The lowest few of each spin were then relaxed in PBE0-D3(BJ), which also gave the harmonic vibrations. That used x2c-TZVPPall on C and H, and the energies' basis on other atoms.", "energies": "Single points on those structures, each with a search for lower electronic states, in x2c-TZVPPall (quadruple zeta from K on) with added diffuse functions, and with no counterpoise correction. Open shells are unrestricted, and so is a singlet where that lowers it. Each species has the spin that is lowest in ωB97M-V, which is the main method. ωB97M(2) is a double hybrid. Its second-order term can fail badly for a partly filled d shell, above all in the first row.", "CCSD(T)": "On restricted Hartree–Fock orbitals, in x2c-TZVPPall, plus MP2's change on going to x2c-QZVPPall with added diffuse functions. Hf to Hg instead have cc-pwCVTZ-PP and cc-pwCVQZ-PP, with core potentials. The valence is correlated, with any shells just under it, and the rest is frozen. It isn't extrapolated to a complete basis. Where CCSD(T)'s reference wasn't Hartree–Fock's lowest determinant, both runs of MP2 kept that reference, by maximum overlap. ", "thermal_terms": "An ideal gas at 1 bar, of rigid rotors with PBE0-D3(BJ)'s unscaled harmonic vibrations. The entropy of modes under about 100 cm⁻¹ is damped by Grimme's formula. Only one conformer counts, so entropies and free energies of floppy molecules are rough. All the methods share these terms, and the spin–orbit shift.", "charges_and_bond_orders": "Intrinsic charges and spin populations come from the DFT code's own form of intrinsic atomic orbitals, and bond orders are Wiberg–Mayer indices in similar orbitals.", "spin_orbit_coupling": "Its shift is that of self-consistent two-component PBE0, in a triple-zeta basis with spin–orbit core potentials on heavy atoms. A light degenerate radical has its first-order lowering instead, and a free F, Cl or Br atom has its hydride's shift plus that lowering (an atom's from the DFT code's built-in PBE atom)."}, "check_against_measurements": "This reaction counts as unchecked, as the check had too few cases like it. On 30 measured transition metals' bond enthalpies (nearly all to F, Cl or methyl, and none of them to Zr or Hf), ωB97M-V is off by a mean of 18 kJ/mol (4.8%), and passes the marks that were set beforehand.", "check_of_the_search": "Of 139 random reactions that were searched again, with 2.5 times the effort and other random starts, 0 of 263 species and 2 of 32 saddles came out over 4 kJ/mol lower. The largest fall in a barrier was 41 kJ/mol (13%). The reaction enthalpies moved by a mean of 0.1 kJ/mol (0.04%). That leaves out 1 whose repeat hadn't ended.", "doubts": ["Some of these results are doubtful; see the notes after them."], "products_less_reactants": {"enthalpy_at_298_K_kJ_per_mol": {"ωB97M-V": 579.1, "PBE0-D3(BJ)": 537.5, "r²SCAN-D4": 524.7, "ωB97M(2)": 573.5, "CCSD(T)": 577.9}, "agreement": "The 5 values agree on its sign. They span 54 kJ/mol, or 9% of ωB97M-V's.", "its_parts_kJ_per_mol": {"ωB97M-V electronic energy": 590.3, "spin–orbit shift": -0.3, "PBE0-D3(BJ) zero-point energy": -12.0, "heating to 298 K": 1.1}, "PBE0-D3(BJ)_entropy_at_298_K_J_per_mol_K": 192, "ωB97M-V_Gibbs_energy_at_1_bar_kJ_per_mol": {"298 K": 522, "500 K": 482, "700 K": 443}, "D3(BJ)_dispersion's_part_of_PBE0's_value_kJ_per_mol": 16.8}, "the_broken_bond_in_PBE0-D3(BJ)": {"ligand": "OAc", "binds": "by 2 of its 2 possible donor atoms", "distances_Å": {"Hf–O": [2.223, 2.242]}, "sum_of_those_bonds'_orders": 0.78, "ligand's_intrinsic_charge_e": -0.49, "ligand's_Bader_charge_e": -0.75, "electronic_energy_to_part_the_unrelaxed_fragments_kJ_per_mol": 589, "their_relaxation_afterwards_kJ_per_mol": {"the rest": -31, "the ligand": -10}}, "ceilings_on_the_rate": {"method": "A rough ceiling, as no path was searched: the equilibrium constant, times the rate at which the two products would rejoin if every collision of hard spheres 5 Å across did so, and at most kT/h. A barrier to rejoining, a change of spin or the need to line up makes the real rate lower, perhaps by powers of ten. It's the forward rate alone, in the high-pressure limit, so a small molecule at a reactor's pressure can be far slower, and a surface far faster. The rates aren't checked against measurements, and an error of 10 kJ/mol changes one 8-fold at 300 °C. The methods share their entropies, whose error can be tenfold too, and isn't in the spread.", "200 °C": {"log10_of_the_rate_per_s": {"ωB97M-V": -44.1, "PBE0-D3(BJ)": -39.5, "r²SCAN-D4": -38.1, "ωB97M(2)": -43.5, "CCSD(T)": -43.9}, "spread_across_methods_in_powers_of_ten": 6.0, "in_ωB97M-V": {"set_by": "the products' parting", "ΔH_kJ_per_mol": 577, "log10_of_the_prefactor_of_exp(−ΔH/RT)_per_s": 19.7}}, "300 °C": {"log10_of_the_rate_per_s": {"ωB97M-V": -32.9, "PBE0-D3(BJ)": -29.2, "r²SCAN-D4": -28.0, "ωB97M(2)": -32.4, "CCSD(T)": -32.8}, "spread_across_methods_in_powers_of_ten": 5.0, "in_ωB97M-V": {"set_by": "the products' parting", "ΔH_kJ_per_mol": 576, "log10_of_the_prefactor_of_exp(−ΔH/RT)_per_s": 19.6}}, "400 °C": {"log10_of_the_rate_per_s": {"ωB97M-V": -25.1, "PBE0-D3(BJ)": -21.9, "r²SCAN-D4": -20.9, "ωB97M(2)": -24.7, "CCSD(T)": -25.0}, "spread_across_methods_in_powers_of_ten": 4.2, "in_ωB97M-V": {"set_by": "the products' parting", "ΔH_kJ_per_mol": 575, "log10_of_the_prefactor_of_exp(−ΔH/RT)_per_s": 19.5}}}, "species": [{"species": "Hf(NMe2)3(OAc)", "name": "(acetato)tris(dimethylamido)hafnium", "formula": "C8H21HfN3O2", "spin": "singlet", "starts_relaxed": {"by the learned potential": 32, "by DFT, until clearly higher": 2}, "in_PBE0-D3(BJ)": {"bonds_to_the_centre": [{"ligand": "NMe2", "count": 2, "distances_Å": {"Hf–N": 2.035}, "bond_order": 0.95, "relaxed_force_constant_N_per_m": 301, "ligand's_intrinsic_charge_e": -0.34}, {"ligand": "NMe2", "count": 1, "distances_Å": {"Hf–N": 2.023}, "bond_order": 0.99, "relaxed_force_constant_N_per_m": 309, "ligand's_intrinsic_charge_e": -0.3}, {"ligand": "OAc", "count": 1, "binds": "by 2 of its 2 possible donor atoms", "distances_Å": {"Hf–O": [2.223, 2.242]}, "sum_of_those_bonds'_orders": 0.78, "ligand's_intrinsic_charge_e": -0.49}], "angles_degrees": {"N–Hf–N": [104, 113], "N–Hf–O": [86, 95, 121, 144], "O–Hf–O": [58]}, "centre's_charge_e": {"intrinsic": 1.47, "Bader": 2.52}, "dipole_moment_D": 0.89, "highest_filled_level_eV": -5.74, "orbital_gap_eV": 5.43, "zero_point_energy_kJ_per_mol": 776.5, "entropy_at_298_K_J_per_mol_K": 627, "strongest_harmonic_infrared_bands_[cm⁻¹,km/mol]": [[1535, 390], [1592, 216], [2966, 336], [2971, 366], [3002, 287]], "atoms_Å": "Hf 0.000 0.000 0.000; C -2.201 -0.773 -2.075; N -1.522 -1.060 -0.837; C -2.015 -2.276 -0.236; H -2.059 -1.575 -2.815; H -3.285 -0.665 -1.923; H -1.834 0.157 -2.513; H -1.535 -2.466 0.728; H -1.839 -3.153 -0.876; H -3.096 -2.220 -0.047; C 1.616 -2.359 1.060; N 1.667 -1.121 0.321; C 2.998 -0.854 -0.166; H 1.883 -3.223 0.434; H 2.309 -2.346 1.913; H 0.617 -2.539 1.465; H 3.351 -1.645 -0.844; H 3.722 -0.791 0.659; H 3.030 0.093 -0.709; C 0.980 0.641 -2.640; N 0.548 1.314 -1.437; C 0.614 2.744 -1.552; H 0.357 0.905 -3.506; H 2.023 0.880 -2.894; H 0.922 -0.450 -2.526; H 1.638 3.086 -1.761; H -0.020 3.113 -2.372; H 0.282 3.215 -0.628; O -0.763 -0.168 2.081; C -0.796 1.090 2.222; C -1.285 1.707 3.487; O -0.424 1.811 1.252; H -1.245 0.993 4.305; H -2.324 2.013 3.338; H -0.707 2.601 3.715"}}, {"species": "Hf(NMe2)3", "name": "tris(dimethylamido)hafnium", "formula": "C6H18HfN3", "spin": "doublet", "⟨S²⟩_in_ωB97M-V": 0.752, "starts_relaxed": {"by the learned potential": 32, "by DFT, until clearly higher": 1}, "in_PBE0-D3(BJ)": {"bonds_to_the_centre": [{"ligand": "NMe2", "count": 3, "distances_Å": {"Hf–N": 2.024}, "bond_order": 1.01, "relaxed_force_constant_N_per_m": 302, "ligand's_intrinsic_charge_e": -0.33}], "angles_degrees": {"N–Hf–N": [120]}, "centre's_charge_e": {"intrinsic": 0.98, "Bader": 1.86}, "centre's_intrinsic_spin_population": 1.04, "dipole_moment_D": 0.32, "highest_filled_level_eV": -4.0, "orbital_gap_eV": 3.04, "zero_point_energy_kJ_per_mol": 639.5, "entropy_at_298_K_J_per_mol_K": 534, "strongest_harmonic_infrared_bands_[cm⁻¹,km/mol]": [[984, 354], [1293, 151], [2971, 678], [3010, 225], [3069, 131]], "atoms_Å": "Hf 0.000 0.000 0.000; C 2.575 1.302 -0.858; N 1.780 0.101 -0.957; C 2.414 -0.897 -1.779; H 2.723 1.781 -1.837; H 3.569 1.097 -0.437; H 2.100 2.036 -0.198; H 3.382 -1.215 -1.366; H 2.600 -0.523 -2.796; H 1.783 -1.784 -1.875; C -2.120 1.656 1.350; N -0.992 1.705 0.450; C -0.739 3.041 -0.024; H -1.969 2.306 2.224; H -3.052 1.972 0.860; H -2.275 0.643 1.735; H 0.094 3.054 -0.732; H -1.612 3.456 -0.546; H -0.493 3.728 0.798; C -0.179 -3.003 0.102; N -0.945 -1.782 0.170; C -2.350 -2.036 0.350; H 0.892 -2.793 0.006; H -0.301 -3.609 1.011; H -0.474 -3.627 -0.754; H -2.553 -2.567 1.292; H -2.920 -1.104 0.363; H -2.756 -2.652 -0.465"}}, {"species": "OAc", "name": "the neutral radical of the acetato ligand", "formula": "C2H3O2", "smiles": "CC([O])=O", "spin": "doublet", "⟨S²⟩_in_ωB97M-V": 0.757}], "notes_on_the_results": {"doubts": ["The DFT code warned of OAc in CCSD(T) (other roots, reference not lowest), so that method's value is less sure."]}, "run_times": ["search over shapes, conformers and spins, with the learned potential OrbMol-v2, 3 runs (7 to 35 atoms): 19 to 538 s each on 4 vCPUs (AMD EPYC).", "PBE0-D3(BJ) relaxations and vibrations, in the DFT code, 2 runs (28 to 35 atoms): 367 to 1,460 s each on 16 vCPUs (AMD EPYC).", "single points in four functionals, with PBE0's charges and bond orders, in the DFT code, 2 runs (28 to 35 atoms): 234 to 289 s each on 16 vCPUs (AMD EPYC).", "PBE0-D3(BJ) relaxations and vibrations, in the DFT code (7 atoms): 73 s on 4 vCPUs (AMD EPYC).", "single points in four functionals, with PBE0's charges and bond orders, in the DFT code (7 atoms): 21 s on 4 vCPUs (AMD EPYC).", "PBE0 single points without and with spin–orbit coupling, in the DFT code (35 atoms): 40 s on 16 vCPUs (AMD EPYC).", "CCSD(T) in a triple-zeta basis, and MP2 in a quadruple-zeta one, in the DFT code, 2 runs (28 to 35 atoms): 117 to 174 s each on one H100.", "PBE0 single points without and with spin–orbit coupling, in the DFT code (28 atoms): 122 s on 8 vCPUs (AMD EPYC).", "PBE0 single points without and with spin–orbit coupling, in the DFT code (7 atoms): 17 s on 4 vCPUs (AMD EPYC).", "CCSD(T) in a triple-zeta basis, and MP2 in a quadruple-zeta one, in the DFT code, 2 runs (7 atoms): 58 to 77 s each on 8 vCPUs (AMD EPYC, Intel Xeon).", "PBE0-D3(BJ) single points of the two unrelaxed fragments, in the DFT code (28 atoms): 30 s on 16 vCPUs (AMD EPYC)."]}